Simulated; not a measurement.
{"formula": "Na2HTeSO5F3", "space_group": "P2_1/c", "property": "refractive index and optical absorption", "method": {"name": "r²SCAN by independent particles, moved to HSE06's gap, without excitons, local fields, phonons or spin–orbit coupling", "program": "dft", "known_error": "In our tests on 54 crystals with direct gaps over 1.2 eV, it missed the refractive index measured below the gap by 3% on average, while Abbe numbers were about a quarter too high, and absorption near the edge was often only half the measured."}, "notes": ["If p, d or f levels of Te form a band edge, spin–orbit coupling mixes them, which can brighten a weak or forbidden transition, though not one that parity forbids, and can shrink the spread between polarisations.", "The remaining notes are on the crystal's structure and ground state.", "The gap in r²SCAN is typically 20 to 30% too narrow, by our tests."], "caution": "Some of these results are doubtful; see the notes after them.", "values": {"refractive_index_at_long_wavelengths": 1.62, "electronic_permittivity": 2.62, "refractive_index_at_589_nm": 1.64, "refractive_index_at_589_nm_by_polarisation": {"along b": 1.59, "at 24° from a": 1.64, "at 25° from c": 1.68}, "birefringence_at_long_wavelengths": 0.078, "birefringence_at_589_nm": 0.088, "abbe_number": 46, "onset_of_direct_absorption_at_1_per_μm_eV": 5.7, "onset_above_band_gap_eV": 0.13, "onset_of_direct_absorption_at_10_per_μm_eV": 6.03, "direct_absorption_at_589_nm_per_μm": 0, "efficiency_of_an_ideal_solar_cell_0.5_μm_thick_by_direct_absorption_percent": 0.0}, "structure": {"cell": {"a": 8.102, "b": 7.584, "c": 10.657, "beta": 88.85}, "sites": [["Na", "4e", 0.0722, -0.018, 0.2468], ["Na", "4e", 0.268, 0.7036, 0.0275], ["H", "4e", 0.4398, 0.13, 0.0764], ["Te", "4e", 0.3994, 0.0583, 0.786], ["S", "4e", 0.1339, 0.2387, 0.4957], ["O", "4e", -0.0071, 0.1906, 0.9277], ["O", "4e", 0.1046, 0.2631, 0.1322], ["O", "4e", 0.1799, 0.0642, 0.4468], ["O", "4e", 0.2801, 0.1344, 0.9742], ["O", "4e", 0.4506, 0.644, 0.3853], ["F", "4e", 0.199, 0.5826, 0.258], ["F", "4e", 0.3554, 0.6, 0.6831], ["F", "4e", 0.477, 0.5644, 0.1351]], "relaxed_in": "r²SCAN", "starting_structure": "a calculated one from the Materials Project"}, "ground_state": {"method": "r²SCAN", "program": "dft", "energy_above_hull_meV_per_atom": 4, "magnetic_order": "none"}, "notes_on_the_results": {"notes": ["Every transition is moved up by 1.04 eV, which makes the least direct gap 5.57 eV, as in HSE06. That is also its band gap.", "The transition across r²SCAN's least direct gap, at Γ, is forbidden or nearly so: its Kane energy 2|p|²/m is under 0.01 eV. The first transition at that point whose mean Kane energy is 1 eV or more lies 1.24 eV higher.", "Some polarisation reaches 1 per μm at 5.66 eV, and at 5.95 eV all of them do, a spread of 0.28 eV. The first polarisation lies along c and the last along b, 90° apart.", "Up to 13 eV, the mean ε₂, smoothed by 0.1 eV, has 6 peaks, of which the lowest in energy and the most prominent are 1.1 at 6.2 eV, 1.9 at 7.3 eV, 2.4 at 8.2 eV and 2.8 at 11.0 eV.", "Spin–orbit coupling, which is left out, narrows the least direct gap by 0.08 eV, and may move the onsets by as much.", "The onsets share the error of HSE06's gap. In our tests on crystals other than halides to which it gave 4 to 6 eV, HSE06 missed 14 measured band gaps by 0.4 eV on average, nearly always too narrow, and 28 edges of absorption by as much, either way."]}, "run_times": {"this_property": ["HSE06 single point with band energies (52 atoms, 8 k-points, bands at 6 k-points): 43 s on 16 vCPUs (AMD EPYC).", "r²SCAN single point with independent-particle optics (52 atoms, 24 k-points, 329 bands, k·p interpolation between the k-points): 54 s on 16 vCPUs (AMD EPYC).", "r²SCAN single point with independent-particle optics (52 atoms, 24 k-points, 1 k-point for the optics, 93 empty bands): 34 s on 16 vCPUs (AMD EPYC).", "Together these used 35 vCPU-minutes."]}}